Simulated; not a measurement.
{"formula": "LaMg3As3", "space_group": "P6_3/mmc", "property": "orbital make-up of the electronic states", "method": {"name": "r²SCAN+rVV10, with Löwdin's projections of the states", "program": "our DFT code", "known_error": "In our tests on 61 crystals, our DFT code and VASP agreed within 0.05 eV on a centre and 1 point on a share nine times in ten, but another choice of orbitals often changes a share by 10 to 60% of itself, and typically moves a centre by 0.1 eV, or by 0.3 for an early metal's d and 0.7 for a metal's p."}, "notes": ["Our DFT code projects the states on free atoms' orbitals, made orthogonal by Löwdin's method, and our own script averages over energy, so counts and shares are approximate.", "A shell's centre is the mean energy of the middle 80% of its filled states, over all its element's atoms, and its marks are the means around their 10% and 90% points. Its count includes its share of the bonds, so a formally empty shell has one too.", "Energies are from the valence-band top, and states are counted down to −12 eV, or −17 for La 5d, As 4s and As 4p. A shell may have gaps between its marks, so its centre is a mean and needn't be a level. Weight in a distant band can pull a mark far out, and the centre too.", "The shares of the highest filled and the lowest empty state are means over any states that are degenerate with them. Those within 0.3 eV can differ, since a flatter band nearby can outweigh that state.", "The rest of the states lies in shells that aren't named, such as most elements' outer s, or in no orbital, as between the atoms. Most metals' empty p shells aren't projected on, so their neighbours' counts and shares take in part of that weight.", "The d shell of La is wide enough to take in part of the neighbours' states, so its weight in the filled states can be too high.", "The f shell of La is empty in the free atom, so its count is mixed in from other states, and its weight in the filled states depends much on the projection."], "caution": "The crystal's structure or ground state is in some doubt; see the notes after the results.", "values": {"filled_shells": {"La 5d": {"electrons_per_atom": 2.0, "centre_eV": null, "lower_mark_eV": null, "upper_mark_eV": -1.0}, "La 4f": {"electrons_per_atom": 0.2, "centre_eV": -1.15, "lower_mark_eV": -4.0, "upper_mark_eV": -0.3}, "As 4s": {"electrons_per_atom": 1.7, "centre_eV": -9.84, "lower_mark_eV": -10.3, "upper_mark_eV": -8.7}, "As 4p": {"electrons_per_atom": 4.7, "centre_eV": -1.73, "lower_mark_eV": -3.3, "upper_mark_eV": -0.5}}, "shares_within_0.3_eV_of_the_valence_band_top_percent": {"As 4p": 91, "La 4f": 3, "La 5d": 1, "the rest": 4}, "shares_within_0.3_eV_of_the_conduction_band_bottom_percent": {"La 5d": 68, "As 4p": 14, "La 4f": 2, "As 4s": 1, "the rest": 14}, "shares_of_the_highest_filled_state_percent": {"As 4p": 95, "La 4f": 3, "the rest": 3}, "shares_of_the_lowest_empty_state_percent": {"La 5d": 71, "As 4p": 12, "As 4s": 2, "the rest": 15}}, "structure": {"cell": {"a": 4.36, "c": 21.48}, "sites": [["La", "2a", 0, 0, 0], ["Mg", "2c", "1/3", "2/3", 0.25], ["Mg", "4f", "1/3", "2/3", 0.6314], ["As", "2d", "1/3", "2/3", 0.75], ["As", "4f", "1/3", "2/3", 0.083]], "relaxed_in": "r²SCAN+rVV10", "starting_structure": "a calculated one, made by putting other elements into a structure from the Materials Project or the Crystallography Open Database and relaxing it with the learned potential PET-OMat"}, "ground_state": {"method": "r²SCAN+rVV10", "program": "our DFT code", "energy_above_hull_meV_per_atom": 19, "magnetic_order": "none"}, "notes_on_the_results": {"notes": ["Part of La 5d lies far down, among the s bands, which pull its lower mark down to −9.1 eV, and can pull its centre too, which comes out at −2.68 eV, so neither is given as a value.", "The remaining notes are on the crystal's structure and ground state.", "At its size, the gap in r²SCAN+rVV10 is typically 20 to 40% too narrow, by our tests, and can be under half the real one."]}, "run_times": {"this_property": ["Our DFT code, r²SCAN+rVV10 single point with density of states (14 atoms, 147 k-points, 675-point k-mesh for the density of states): 28 s on 16 vCPUs (AMD EPYC)."]}}